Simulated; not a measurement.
{"formula": "NaBr", "space_group": "Fm-3m", "property": "sound speeds, the Debye temperature, and rough estimates of the thermal conductivity", "method": {"name": "Christoffel's equation for sound, starting from the crystal as relaxed in revPBE+D3", "program": "dft", "run_in": "revPBE+D3", "by_quantity": ["Debye temperature, longitudinal speed of sound, transverse speed of sound: revPBE+D3, from the elastic constants"], "in_general": "The elastic constants, from strained cells in the ground state's own method, give the speeds and the Debye temperature. Cahill's model gives the conductivity of a glass, and Slack's formula a rough one for the crystal, with no scattering calculated and the anharmonicity guessed from Poisson's ratio. In our test on 51 measured crystals, with r²SCAN's elastic constants, Slack's was typically off by a factor of 2.6, either way. The ground state's own program gives the stresses. Our own scripts fit the elastic constants to them, and apply the published formulas."}, "structure": {"cell": {"a": 5.893}, "sites": [["Na", "4a", 0, 0, 0], ["Br", "4b", 0.5, 0.5, 0.5]], "relaxed_in": "revPBE+D3", "starting_structure": "a measured one from the Crystallography Open Database"}, "values": {"longitudinal_sound_speed_of_a_polycrystal_in_km/s": 3.53, "shear_sound_speed_of_a_polycrystal_in_km/s": 2.04, "Debye_mean_of_the_sound_speeds_in_km/s": 2.22, "highest_sound_speed_in_any_direction_in_km/s": 4.03, "lowest_sound_speed_in_any_direction_in_km/s": 1.7, "acoustic_impedance_of_a_polycrystal_in_MRayl": 11.8, "Debye_temperature_from_the_elastic_constants_in_K": 225, "least_lattice_thermal_conductivity_at_300_K_by_Cahill's_model_in_W/(m_K)": 0.47, "lattice_thermal_conductivity_at_300_K_by_Slack's_formula_in_W/(m_K)": 5.2}, "notes_on_the_results": {"notes": ["Sound, from the elastic constants by the DFT code's revPBE+D3: in a polycrystal 3.53 km/s lengthwise and 2.04 in shear, from a bulk modulus of 23.0 GPa, a shear modulus of 13.9 GPa and a density of 3.34 g/cm³. Its acoustic impedance is 11.8 MRayl.", "The three waves' speeds in km/s are 4.03, 1.70 and 1.70 along a. Over all directions they range from 1.70 to 4.03.", "Debye temperature: 225 K, from a mean speed of 2.22 km/s, which is over the single crystal's directions and weights the slowest waves most.", "Cahill's model gives 0.47 W/(m K) at 300 K for the conductivity that its lattice would have as a glass, which is roughly the least that it could have.", "Slack's formula gives 5.2 W/(m K) at 300 K, for 2 atoms in the primitive cell and a Grüneisen parameter of 1.49, which is only guessed from Poisson's ratio, 0.25. No scattering of phonons was calculated."]}, "run_times": {"this_calculation": ["revPBE+D3 relaxation in a fixed cell for the elastic constants, 2 runs (2 atoms, 7×7×7 k-mesh, 1 step): 1 to 3 s each on 4 vCPUs (Intel Xeon)."]}}